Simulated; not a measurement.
{"formula": "Ca2RuRhGe2", "space_group": "P-4m2", "property": "orbital make-up of the electronic states", "method": {"name": "r²SCAN, with Löwdin's projections of the states", "program": "our DFT code", "known_error": "In our tests on 61 crystals, our DFT code and VASP agreed within 0.05 eV on a centre and 1 point on a share nine times in ten, but another choice of orbitals often changes a share by 10 to 60% of itself, and typically moves a centre by 0.1 eV, or by 0.3 for an early metal's d and 0.7 for a metal's p."}, "notes": ["Our DFT code projects the states on free atoms' orbitals, made orthogonal by Löwdin's method, and our own script averages over energy, so counts and shares are approximate.", "A shell's centre is the mean energy of the middle 80% of its filled states, over all its element's atoms, and its marks are the means around their 10% and 90% points. Its count includes its share of the bonds, so a formally empty shell has one too.", "Energies are from the Fermi level, and states are counted down to −12 eV, or −17 for Ge 4s and Ge 4p. A shell may have gaps between its marks, so its centre is a mean and needn't be a level. Weight in a distant band can pull a mark far out, and the centre too.", "Densities of states are of both spins, and are converged to about 5%, except beside narrow peaks and in dips. Those at the Fermi level are averaged over about 0.1 eV, so beside a steep edge they take in its tail.", "The rest of the states lies in shells that aren't named, such as most elements' outer s, or in no orbital, as between the atoms. Most metals' empty p shells aren't projected on, so their neighbours' counts and shares take in part of that weight.", "The empty d shell of Ca is projected on for the shares, and not for the counts.", "The d shell of Ca is wide enough to take in part of the neighbours' states, so its weight at the Fermi level can be too high."], "structure": {"cell": {"a": 4.261, "c": 6.729}, "sites": [["Ca", "2g", 0, 0.5, 0.3189], ["Ru", "1a", 0, 0, 0], ["Rh", "1b", 0.5, 0.5, 0], ["Ge", "2g", 0, 0.5, 0.8077]], "relaxed_in": "r²SCAN", "starting_structure": "a calculated one from the Open Quantum Materials Database"}, "values": {"filled_shells": {"Ru 4d": {"electrons_per_atom": 7.6, "centre_eV": -2.41, "lower_mark_eV": -4.7, "upper_mark_eV": -1.0}, "Rh 4d": {"electrons_per_atom": 8.5, "centre_eV": -2.95, "lower_mark_eV": -4.7, "upper_mark_eV": -1.4}, "Ge 4s": {"electrons_per_atom": 1.5, "centre_eV": -9.19, "lower_mark_eV": -10.0, "upper_mark_eV": -5.2}, "Ge 4p": {"electrons_per_atom": 3.3, "centre_eV": -3.21, "lower_mark_eV": -4.9, "upper_mark_eV": -0.9}}, "states_at_the_fermi_level_per_eV_per_atom": 0.5, "mean_states_per_eV_per_atom_in_ranges_from_the_fermi_level": {"−1.5 to 0 eV": 0.55, "−0.3 to 0 eV": 0.33, "0 to 0.3 eV": 0.53, "0 to 1.5 eV": 0.67}, "shares_at_the_fermi_level_percent": {"Ca 3d": 34, "Ge 4p": 22, "Ru 4d": 20, "Rh 4d": 11, "Ge 4s": 1, "the rest": 12}, "states_at_the_fermi_level_per_eV_per_atom_of_its_element": {"Ca 3d": 0.51, "Ru 4d": 0.59, "Rh 4d": 0.33, "Ge 4s": 0.015, "Ge 4p": 0.33}}, "ground_state": {"method": "r²SCAN", "program": "our DFT code", "energy_above_hull_meV_per_atom": 0, "magnetic_order": "none"}, "notes_on_the_results": {"notes": ["Within 1.5 eV of the Fermi level the density of states, per eV and atom and averaged over about 0.1 eV, is highest (1.41) at the lower end of that range. Within 1.5 eV of the Fermi level it is lowest (0.21) at −0.35 eV."]}, "run_times": {"this_property": ["Our DFT code, r²SCAN single point with density of states, 2 runs (6 atoms, 384 k-points, 2,560-point k-mesh for the density of states): 69 to 71 s each on 4 vCPUs (AMD EPYC).", "Of these, the runs added for the analysis of the shells (methods run: r²SCAN) used 4.6 vCPU-minutes.", "Of these, the runs added for the analysis of the Fermi level (methods run: r²SCAN) used 4.7 vCPU-minutes.", "A calculation may also rest on runs that weren't added for it."]}}